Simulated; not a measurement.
{"formula": "C13H19N3S2", "space_group": "P-1", "property": "band gap", "method": {"name": "HSE06, without phonons or spin–orbit coupling, but for the values that name the coupling", "program": "dft", "known_error": ""}, "notes": ["HSE06's band edges were sought on its k-mesh, at points where the ground state's bands lie at or near their edges, and where its own levels pointed to a narrower gap. So a place that symmetry doesn't fix is usually taken from those bands, and is only rough.", "Coordinates of k are in the reciprocal axes of the conventional cell."], "structure": {"cell": {"a": 6.749, "b": 8.091, "c": 13.707, "alpha": 89.09, "beta": 84.86, "gamma": 70.16}, "sites": [["C", "2i", 0.0039, 0.2445, 0.086], ["C", "2i", 0.0646, 0.2615, 0.9889], ["C", "2i", 0.0951, 0.1851, 0.2588], ["C", "2i", 0.1382, 0.1741, 0.7399], ["C", "2i", 0.1499, 0.2075, 0.1573], ["C", "2i", 0.184, 0.3234, 0.7886], ["C", "2i", 0.2771, 0.2437, 0.957], ["C", "2i", 0.2646, 0.3679, 0.4689], ["C", "2i", 0.3036, 0.7896, 0.5566], ["C", "2i", 0.3612, 0.1857, 0.1255], ["C", "2i", 0.4239, 0.2037, 0.0289], ["C", "2i", 0.4191, 0.5705, 0.1548], ["C", "2i", 0.4484, 0.7457, 0.1713], ["H", "2i", -0.0159, 0.9133, 0.578], ["H", "2i", 0.04, 0.42, 0.8231], ["H", "2i", 0.0523, 0.7124, 0.0636], ["H", "2i", 0.0209, 0.2242, 0.6868], ["H", "2i", 0.0778, 0.0981, 0.794], ["H", "2i", 0.1593, 0.742, 0.8917], ["H", "2i", 0.1276, 0.443, 0.4309], ["H", "2i", 0.2268, 0.1354, 0.3048], ["H", "2i", 0.2496, 0.3948, 0.7337], ["H", "2i", 0.2821, 0.0846, 0.7009], ["H", "2i", 0.253, 0.2414, 0.4915], ["H", "2i", 0.2774, 0.4422, 0.5322], ["H", "2i", 0.2676, 0.5695, 0.1895], ["H", "2i", 0.3343, 0.8524, 0.1349], ["H", "2i", 0.4777, 0.1551, 0.1789], ["H", "2i", 0.4574, 0.5354, 0.8131], ["H", "2i", 0.4222, 0.7796, 0.2493], ["H", "2i", 0.4262, 0.5408, 0.077], ["H", "2i", 0.4115, 0.8143, 0.9916], ["N", "2i", 0.098, 0.7819, 0.7037], ["N", "2i", 0.1151, 0.8274, 0.6078], ["N", "2i", 0.3375, 0.2613, 0.8611], ["S", "2i", 0.3264, 0.8581, 0.4415], ["S", "2i", 0.4859, 0.3382, 0.3795]], "relaxed_in": "r²SCAN+rVV10", "starting_structure": "a measured one from the Crystallography Open Database"}, "values": {"band_gap_eV": 2.65, "gap_type": "indirect", "valence_top_at": "near k = (0.29, 0.37, 0.34)", "conduction_bottom_at": "zone-boundary point k = (0, 0.5, −0.5)", "least_direct_gap_eV": 2.72, "least_direct_gap_at": "near k = (0.12, 0.46, 0.3)", "band_gap_with_spin_orbit_eV": 2.65}, "ground_state": {"method": "r²SCAN+rVV10", "program": "dft", "energy_above_hull_meV_per_atom": 178, "band_gap_eV": 2.04, "magnetic_order": "none"}, "notes_on_the_results": {"notes": ["Spin–orbit coupling doesn't change the gap in r²SCAN on this structure, and so is taken not to change HSE06's.", "The remaining notes are on the crystal's structure and ground state.", "Its volume ends 7% smaller than in the measured structure from which it began. The calculation leaves out thermal and zero-point expansion."]}, "run_times": {"this_property": ["HSE06 single point with band energies (74 atoms, 18 k-points, bands at 9 k-points): 42 s on 32 vCPUs (Intel Xeon).", "r²SCAN single point, 2 runs (74 atoms): 8 s (18 k-points) and 30 s (72 k-points) on 16 vCPUs (Intel Xeon).", "r²SCAN single point with band energies, 3 runs (74 atoms, 18 k-points): from 13 s (bands at 30 k-points) to 23 s (bands at 96 k-points) on 16 vCPUs (AMD EPYC), summing to 57 s.", "r²SCAN+SOC single point with band energies (74 atoms, 18 k-points, with a search for the band edges over many further k-points): 23 s on 16 vCPUs (AMD EPYC).", "Together these used 54 vCPU-minutes.", "Of these, the runs added for a study of the band edges with spin–orbit coupling (methods run: r²SCAN, r²SCAN+SOC) used 31 vCPU-minutes.", "A calculation may also rest on runs that weren't added for it."]}}